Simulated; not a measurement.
{"formula": "Ag2CdSiSe4", "space_group": "I-42m", "property": "point defect", "of": {"defect": "Se vacancy"}, "method": {"name": "r²SCAN+rVV10 supercell at one k-point, searched from several starting structures in PBEsol, corrected for its size, and set against HSE06's band edges", "program": "VASP 6.6.1, with our DFT code for the band edges and the permittivity, and pydefect 0.10.1 for the correction", "known_error": "Seven anion vacancies' levels were 0.6 eV from measured ones on average; formation energies were 0.5 eV off for Schottky and Frenkel pairs, nearly all in halides, and a like calculation of neutral oxygen vacancies was 0.8 eV off."}, "notes": ["Charges from +2 to −4 were calculated, in a supercell of 48 atoms whose images lie 11.0 Å apart. There, at one mean-value k-point, away from Γ, VASP relaxed 21 defect structures with PBEsol, and then, with r²SCAN+rVV10, the best at each charge that the defect held. A relaxation stops, often at its first step in the second functional, once it is predicted to gain under 4 meV more in the first or 8 meV in the second, and that gain is counted. One that runs out of steps may have up to 50 meV left. The size correction (after Kumagai and Oba) uses a static permittivity of 9.1 to 10.7 by axis.", "The remaining notes are on the crystal's structure and ground state.", "Another structure of this formula, one from our own calculations in space group I-4, lies 12 meV per atom below the crystal.", "r²SCAN+rVV10 puts Cu's and Ag's filled d levels too high, so such a compound's gap is typically 0.6 to 1.1 eV too narrow, and can close."], "caution": "Some of these results are doubtful; see the notes after them.", "structure": {"cell": {"a": 5.805, "c": 12.01}, "sites": [["Ag", "4d", 0, 0.5, 0.25], ["Cd", "2a", 0, 0, 0], ["Si", "2b", 0, 0, 0.5], ["Se", "8i", 0.2217, 0.2217, 0.3846]], "relaxed_in": "r²SCAN+rVV10", "starting_structure": "a calculated one, made by putting other elements into a structure from the Materials Project or the Crystallography Open Database and relaxing it with the learned potential PET-OMat"}, "values": {"host_band_gap_eV": 1.4, "stable_charges": [2, 0, -1], "transition_levels": [{"charges": "+2/0", "above_valence_band_eV": 0.19, "below_conduction_band_eV": 1.21}, {"charges": "0/-1", "above_valence_band_eV": 1.04, "below_conduction_band_eV": 0.36}], "formation_energy_with_fermi_level_at_valence_band_top_eV": {"+2": 1.36, "+1": 2.02, "0": 1.74, "-1": 2.79, "-2": 4.28}, "formation_energy_with_fermi_level_in_mid_gap_eV": 1.74, "growth_for_these_energies": {"favours_the_defect": "most", "chemical_potentials_from_elements_at_0_K_eV": {"Se": -0.48}, "in_equilibrium_with": ["the phases into which the crystal would decompose, in its place", "elemental Ag", "solid SiSe₂ (structure by analogy)", "solid Ag₈SiSe₆ from Alexandria"]}, "opposite_growth": {"chemical_potentials_from_elements_at_0_K_eV": {"Se": 0.0}, "in_equilibrium_with": ["the phases into which the crystal would decompose, in its place", "elemental Se"], "adds_to_formation_energy_eV": 0.48}, "unpaired_electrons": {"+2": 0, "0": 0, "-1": 1}, "capture_of_a_carrier": {"charge_before": 2, "captures": "electron", "zero_phonon_line_eV": 0.74, "relaxation_energy_eV": 0.79, "mean_phonon_energy_meV": 6, "huang_rhys_factor": 123.9, "classical_barrier_to_nonradiative_capture_eV": 0.0, "emission_peak_if_radiative_eV": null, "emission_width_at_300_K_eV": null}}, "ground_state": {"method": "r²SCAN+rVV10", "program": "our DFT code", "energy_above_hull_meV_per_atom": 30, "magnetic_order": "none"}, "notes_on_the_results": {"notes": ["Aligned by the mean electrostatic potential, HSE06's valence-band top lies 0.38 eV below r²SCAN+rVV10's, and its conduction-band bottom 0.26 eV above r²SCAN+rVV10's, whose gap is 0.76 eV with the supercell's settings. Unless it is said below, a deep level stays put while those edges move, so its depth changes by that edge's shift.", "The level (+2/0) takes more than one electron at once (negative U), and there the charge +1 lies 0.47 eV higher.", "At a charge of +2, its nearest Si (at first 2.29 Å away) moves about 0.75 Å outwards, its 2 nearest Ag (at first 2.62 Å away) move about 0.8 Å outwards, and its nearest Cd (at first 2.67 Å away) moves about 0.65 Å outwards. At a charge of 0, one Ag atom nearby moves 3.1 Å, into the empty site, and then has 1 Si at 2.51 Å, 2 Ag at 2.73 to 2.97 Å, 3 Se at 2.73 to 2.88 Å and 1 Cd at 2.80 Å, while one other Ag atom moves 2.9 Å. At a charge of −1, with one unpaired electron and 57% of the atoms' spin on one Si, two Ag, one Cd and one Se, one Ag atom nearby moves 1.9 Å towards the site, and then has 1 Si at 2.47 Å, 1 Se at 2.72 Å, 1 Ag at 2.74 Å and 1 Cd at 2.79 Å, while one other Ag atom moves 1.2 Å.", "These energies put the crystal 30 meV per atom above its competing phases of other formulas, which is within the functional's error, so it is taken as level with them, which narrows the chemical potentials' range or fixes them.", "At a charge of +2 the defect can capture an electron from the conduction-band bottom, which frees 0.74 eV. The atoms then move, by 7.3 amu^½ Å in mass-weighted distance, and give 0.79 eV to phonons, which is more than that, so it gives off no light. Of that relaxation, 0.08 eV is the correction for the cell's size, mostly for the ions' polarisation beyond it. The motion and its forces are only those within the cell. By the forces that set off that motion, the phonons' mean energy is 6 meV, and so the Huang–Rhys factor is 124. The two states' parabolas cross 0.00 eV up, which is the classical barrier to capture without light. Any error in HSE06's gap passes into these energies. This capture is at the level (+2/+1), 0.66 eV above the valence-band top and 0.74 eV below the conduction-band bottom. That isn't among the levels above, since the state at a charge of +1 misses being stable by 0.47 eV where it comes nearest. In that state, with one unpaired electron and 55% of the atoms' spin on one Si and two Se, one Si atom nearby moves 1.3 Å away from the site, and then has 3 Se at 2.31 Å and 1 Ag at 2.70 Å. Stiff modes rule the phonons' mean energy, so the Huang–Rhys factor is a lower bound. In our tests in GaN, this method's emission peaks were 0.15 to 0.9 eV too low.", "That near the valence-band top, and at so high a charge, (+2/0) may not lie in the gap at all, given the error of the correction for the cell's size.", "These further numbers aren't settled. At a charge of +1 the search for a trapped electron found one that is bound by 0.72 eV, but only 18% of it lies on its leading atom. The distortion that traps the electron costs 0.44 eV, so that its light would peak at 0.24 eV.", "With the Fermi level at the valence-band top, the formation energy is 6.72 eV at a charge of −3 and 8.96 eV at −4. By these runs those charges are never stable, and in a larger cell the defect may not keep them.", "The level (+2/0) lies inside r²SCAN's own valence band, and would leave the gap if it moved with that edge to HSE06's. At a charge of 0 it has in effect become Ag on Se's site beside a vacancy of Ag. No barrier to that change was calculated, so a plain vacancy may persist, with other levels. Only the nearest neighbours are listed, so longer bonds may be left out."]}, "run_times": {"this_property": ["Our DFT code, r²SCAN single point, 2 runs (8 atoms): 8 s (200 k-points) and 9 s (75 k-points) on 4 vCPUs.", "Our DFT code, r²SCAN single point with band energies, 3 runs (8 atoms): from 7 s (5×5×5 k-mesh, bands at 4 k-points) to 16 s (147 k-points, bands at 71 k-points) on 4 vCPUs, summing to 34 s.", "Our DFT code, HSE06 single point with band energies (8 atoms, 75 k-points, bands at 2 k-points): 79 s on 16 vCPUs (Intel Xeon).", "Our DFT code, r²SCAN DFPT Γ-point phonons, permittivity and Born charges with their ground state (8 atoms, 147 k-points, 8×8×8 k-mesh for the density and further k-points of its own for the field's response): 8.8 min on 4 vCPUs (Intel Xeon Platinum 8259CL).", "pydefect, finite-size charge corrections, 30 runs: 2 to 4 s each on 4 vCPUs, summing to 72 s.", "Its runs, timed or not, include those on the perfect crystal, and any on an element, but not those behind its hull of competing phases."]}}